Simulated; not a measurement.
{"material": "amorphous Al₆₉Hf₃₁ oxynitride with 6% N", "family": "amorphous high-κ oxides", "design": {"base": "Al", "second": "Hf", "second_percent": 31, "third": null, "third_percent": 0, "fourth": null, "fourth_percent": 0, "nitrogen": 6}, "nominal_atomic_percent": {"Al": 26.47, "Hf": 11.89, "N": 3.7, "O": 57.94}, "method": "The learned potential PET-MAD-S 1.6 cooled 6 melts of about 101 atoms (starting temperature 3900 to 4300 K) at 85 to 95 K/ps, with its pressure corrected to DFT's, to 45% of their starting temperature, and then to 300 K in a few ps. r²SCAN+rVV10 then relaxed each glass's atoms and volume at 0 K. Springs kept the hot anions from pairing. So fast a quench leaves more disorder than a real glass has, and the composition may really crystallise or unmix. VASP then calculated the cells in r²SCAN+rVV10 at one k-point, without spin. A cell counts as relaxed if no force is over 0.15 eV/Å. A learned potential proposes how the ions follow a strain or a field, and directions in which it slides are pinned. That can leave one cell's modulus a fifth too high. The moduli are Voigt's averages, an upper bound. Neighbours are counted within 1.32 times the cation's usual distance to its three nearest anions, and their means are over the cations. The mean bond length averages each kind of bond's median. The formation energy is from the elements' crystals and molecules, whose runs had their own cutoff and k-meshes, with no correction. The electrons' responses are plain r²SCAN's. The spectrum is of independent electrons on a finer mesh, with the empty bands raised by HSE06's shift. Tauc's line is fitted where α is 30,000 to 200,000 per cm, and no gap is given where it ends well below the cells' lowest transitions. The index is at 633 nm, from ε∞ in a finite field, with that spectrum's dispersion.", "check_against_measurements": {"summary": "Against measurements on dense films and bulk glasses of oxides and oxynitrides, this method's mean error, and its root-mean-square error in a change, were: density 1% low and 5% (45 cases); Young's modulus 18% low and 21% (29 cases); index 1% high and 3% (34 cases); dielectric constant κ 3% low and 37% (76 cases); Tauc gap 13% low and 23% (31 cases, and 1 with no value). Over amorphous materials of all sorts, they were 1% high and 2% for 50 bond lengths, and 1% high and 13% for 53 coordination numbers. No formation energy or thermal conductivity was compared.", "properties": {"density": {"bar": "met", "least_change_taken_as_resolved": "12%"}, "Young's modulus": {"bar": "missed, with an error in a change of 21% (23% among films), against a bar of 11% and 64% for predicting no change", "least_change_taken_as_resolved": "26%"}, "refractive index": {"bar": "missed, with an error in a change of 4.1% among films, against a bar of 3.5% and 19% for predicting no change", "least_change_taken_as_resolved": "7%"}, "dielectric constant κ": {"bar": "missed, with an error in a change of 37% (45% among films), against a bar of 15% and 90% for predicting no change", "least_change_taken_as_resolved": "57%"}, "Tauc gap": {"bar": "missed, with an error in a change of 23%, against a bar of 9% and 39% for predicting no change", "least_change_taken_as_resolved": "26%"}, "mean bond length": {"bar": "missed, with an error in a change of 2.7% among films, against a bar of 2% and 22% for predicting no change", "least_change_taken_as_resolved": "4%"}, "mean coordination number": {"bar": "missed, with an error in a change of 13% (15% among films), against a bar of 10% and 69% for predicting no change", "least_change_taken_as_resolved": "17%"}}}, "density_g_per_cm3": {"mean": 5.574, "standard_error": 0.044, "cells": 6}, "youngs_modulus_gpa": {"mean": 162.07, "standard_error": 3.953, "cells": 6}, "refractive_index": {"mean": 1.856, "standard_error": 0.006, "cells": 4}, "static_dielectric_constant": {"mean": 11.38, "standard_error": 0.492, "cells": 4}, "tauc_gap_ev": {"mean": 5.209, "standard_error": 0.127, "cells": 4}, "mean_coordination": {"mean": 5.017, "standard_error": 0.028, "cells": 6}, "mean_bond_length_angstrom": {"mean": 1.922, "standard_error": 0.002, "cells": 6}, "formation_energy_ev_per_atom": {"mean": -3.259, "standard_error": 0.01, "cells": 6}, "reuss_lower_bound_on_youngs_modulus_gpa": 154.042, "neighbours": {"Al": {"N": {"number": 0.35, "median_distance_angstrom": 1.851}, "O": {"number": 4.125, "median_distance_angstrom": 1.804}}, "Hf": {"N": {"number": 0.403, "median_distance_angstrom": 2.141}, "O": {"number": 5.819, "median_distance_angstrom": 2.103}}, "N": {"Al": {"number": 2.545, "median_distance_angstrom": 1.851}, "Hf": {"number": 1.318, "median_distance_angstrom": 2.141}}, "O": {"Al": {"number": 1.88, "median_distance_angstrom": 1.804}, "Hf": {"number": 1.194, "median_distance_angstrom": 2.103}}}, "spectrum": {"note": "Near and below the gap it includes the defect states that so fast a quench leaves.", "photon_energy_ev": [4.2, 4.7, 5.2, 5.7, 6.2, 6.7, 7.2, 7.7, 8.2], "epsilon_2": [0.0, 0.002, 0.05, 0.185, 0.429, 0.988, 1.696, 2.421, 2.858]}, "notes_on_the_results": {"remarks": ["HSE06's highest filled and lowest empty levels at Γ, which may be a defect's, lie 4.79, 4.59, 4.94, 4.85 eV apart in the cells. It puts the six levels on each side of the gap 1.07 eV further apart, on average, than r²SCAN does.", "Tauc's line is fitted to the cells' mean r²SCAN spectrum of independent electrons, raised by that much, where α is 30,000 to 200,000 cm⁻¹. α first reaches 10,000 cm⁻¹ at 5.35 eV and 100,000 cm⁻¹ at 6.50 eV.", "The cells' own indices are 1.866, 1.865, 1.854, 1.840, and those cells' mean density is 5.542 g/cm³."]}, "run_times": ["melt and quench on the learned potential PET-MAD-S 1.6 (with VASP's single points, to correct its pressure), 6 runs (99 to 104 atoms): 2,856 to 2,964 s each on 4 vCPUs (Intel Xeon).", "r²SCAN+rVV10 relaxation in VASP, 6 runs (99 to 104 atoms): 197 to 481 s each on 16 vCPUs (AMD EPYC, Intel Xeon).", "r²SCAN response to a field in VASP, 4 runs (99 to 104 atoms): 783 to 1,427 s each on 16 vCPUs (AMD EPYC, Intel Xeon).", "r²SCAN+rVV10 force constants in VASP, 4 runs (99 to 104 atoms): 563 to 988 s each on 16 vCPUs (AMD EPYC).", "r²SCAN+rVV10 elastic constants in VASP, 6 runs (99 to 104 atoms): 597 to 1,381 s each on 16 vCPUs (AMD EPYC, Intel Xeon).", "HSE06 levels in VASP, 4 runs (99 to 104 atoms): 125 to 254 s each on 16 vCPUs (AMD EPYC, Intel Xeon).", "r²SCAN optical spectrum in VASP, 4 runs (99 to 104 atoms): 522 to 630 s each on 16 vCPUs (AMD EPYC, Intel Xeon)."]}